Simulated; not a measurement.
{"material": "amorphous Ti₇₄Nb₂₀Ta₆ oxide", "nominal_atomic_percent": {"Nb": 6.39, "O": 68.05, "Ta": 1.92, "Ti": 23.64}, "how_its_cells_were_made": "The learned potential PET-MAD-S 1.6 cooled 6 melts of about 98 atoms (starting temperature 2700 to 3400 K) at 59 to 74 K/ps, with its pressure corrected to DFT's, to 45% of their starting temperature, and then to 300 K in a few ps. VASP, in r²SCAN+rVV10 without spin, then relaxed each glass's atoms and volume at 0 K. Springs kept the hot anions from pairing. So fast a quench leaves more disorder than a real glass has, and the composition may really crystallise or unmix.", "cell": "Number 5 of 6. One cell's values scatter about the glass's.", "atoms_in_the_cell": {"Nb": 6, "O": 66, "Ta": 2, "Ti": 23}, "structure": {"method": "A learned potential's quench, last relaxed in r²SCAN+rVV10 by our DFT code.", "cubic_cell_side_angstrom": 10.528, "positions_angstrom": {"Nb": [[2.93, 5.88, 4.29], [9.84, 6.05, 0.58], [0.39, 3.11, 4.86], [3.99, 9.45, 3.95], [3.22, 0.05, 0.69], [1.52, 0.25, 5.36]], "O": [[3.12, 7.37, 7.87], [9.8, 0.32, 8.42], [7.75, 2.44, 0.81], [3.68, 5.61, 9.75], [1.74, 1.88, 8.86], [4.42, 2.79, 3.49], [4.77, 1.21, 7.71], [3.57, 3.56, 7.91], [6.51, 5.02, 10.4], [2.23, 10.47, 6.97], [4.58, 5.32, 3.81], [3.06, 10.03, 9.29], [9.73, 3.62, 3.54], [9.13, 7.68, 4.65], [6.73, 2.27, 9.32], [5.34, 6.01, 7.82], [10.42, 1.78, 0.68], [3.87, 7.72, 4.84], [9.62, 3.12, 8.89], [2.03, 2.24, 5.93], [9.06, 5.45, 9.42], [9.61, 7.93, 10.34], [7.72, 9.19, 2.85], [5.05, 0.47, 10.33], [3.37, 5.67, 6.15], [6.87, 4.47, 2.74], [1.23, 5.14, 8.13], [7.11, 2.39, 3.97], [0.54, 7.97, 8.02], [9.11, 6.18, 6.96], [3.44, 0.49, 4.68], [8.95, 1.19, 2.78], [6.35, 7.25, 3.56], [4.82, 6.62, 1.14], [2.18, 6.93, 2.83], [6.95, 5.04, 5.38], [0.99, 6.97, 5.17], [10.18, 3.94, 6.26], [6.91, 10.13, 8.81], [4.99, 8.28, 9.56], [10.29, 1.32, 5.5], [1.28, 1.67, 3.33], [7.78, 6.98, 1.35], [8.2, 9.92, 0.32], [10.25, 9.45, 2.58], [1.03, 5.54, 0.44], [10.12, 7.04, 2.25], [8.71, 8.85, 7.26], [5.47, 3.08, 6.0], [3.15, 1.79, 1.26], [6.5, 7.51, 6.15], [1.91, 4.19, 4.16], [3.0, 4.52, 1.79], [8.95, 4.43, 1.13], [4.69, 9.18, 6.9], [3.94, 9.5, 2.06], [2.26, 7.74, 0.0], [1.42, 10.31, 0.9], [5.77, 9.89, 4.28], [6.32, 0.66, 1.91], [1.86, 9.32, 3.99], [7.26, 7.36, 9.04], [7.8, 1.49, 6.83], [0.08, 9.49, 5.8], [8.06, 10.12, 5.12], [7.37, 4.15, 7.89]], "Ta": [[7.26, 0.52, 3.52], [5.05, 9.96, 8.6]], "Ti": [[6.46, 2.45, 7.45], [5.51, 6.54, 9.72], [2.96, 1.89, 7.49], [7.78, 3.85, 9.92], [7.46, 8.29, 4.66], [6.87, 0.83, 0.15], [2.9, 2.96, 2.69], [2.9, 6.13, 0.86], [2.09, 8.41, 8.91], [8.33, 8.74, 9.1], [0.58, 7.91, 3.6], [9.11, 0.14, 6.62], [10.02, 4.76, 7.95], [5.8, 3.77, 4.39], [6.35, 6.19, 2.16], [0.19, 0.73, 2.1], [8.27, 3.23, 2.45], [3.06, 5.25, 7.99], [4.61, 7.4, 6.59], [7.18, 5.79, 6.9], [0.04, 1.67, 9.38], [8.85, 8.6, 1.57], [10.2, 7.71, 6.45]]}}, "density": {"method": "The volume that VASP's r²SCAN+rVV10 gave after the learned potential's quench.", "known_error": "It was 4% from the measured density (root mean square) in 45 oxide glasses and dense films.", "g_per_cm3": 4.38}, "thermal_conductivity": {"method": "Calculated by the harmonic theory of Allen and Feldman, in r²SCAN+rVV10 without spin, by our plane-wave PAW DFT code. That relaxed the cell's atoms again at its volume, to 0.003 eV/Å, and found its force constants by perturbation theory, at 500 eV and Γ. They were interpolated to 4×4×4 wavevectors, with the long-ranged forces of the Born charges. A mode's diffusivity sums its couplings to the others by the heat flux, and we gave that sum's delta function a Gaussian's standard deviation of 1.2 meV, which is four spacings of the lower half of the modes. The modes have Bose–Einstein statistics, and the structure is frozen at every temperature. Anharmonicity, the long free paths of sound waves, any electrons' heat and a film's interfaces are left out.", "known_error": "It usually reads low, and it failed its check on films. For about 55 bulk oxide glasses at room temperature, it gave a median 0.8 of the measured value, and 0.65 to 1.1 for eight in ten. About a quarter of those were measured as diffusivities, which we multiplied by our own heat capacities. For 19 oxide and nitride films the median was 0.8 too, but that range was 0.5 to 1.6, and it predicted the changes between one laboratory's films no better than assuming none. In–Zn and In–Ga–Zn oxides read 0.45 to 0.75, and no oxide of Hf or Zr could be checked. Other temperatures are nearly unchecked, and the cold values can be much lower still, as Si₃N₄'s was at 100 K.", "at_300_k_w_per_m_k": 1.09, "along_x_y_and_z_at_300_k_w_per_m_k": [1.07, 1.09, 1.11], "by_temperature_w_per_m_k": {"100 K": 0.488, "150 K": 0.718, "200 K": 0.885, "250 K": 1.0, "300 K": 1.09, "400 K": 1.2, "500 K": 1.27, "600 K": 1.31}}, "dielectric_response": {"method": "Perturbation theory in r²SCAN+rVV10 by our DFT code, on a shifted 2×2×2 mesh, with the ions' part from the harmonic modes at Γ. One soft mode can dominate that part in a cell.", "known_error": "These weren't themselves checked against measurements. In 356 oxide cells both constants were a median 2% above those of a method in VASP, whose static constant erred by about 25% against measured oxides. That one was 1.6 to 1.8 times too high for five of nine films with much La or Zr, and only 0.4 to 0.6 of the four highest measured constants, those of Nb₂O₅, SrTa₂O₆, LaLuO₃ and a bismuth borate.", "electronic_dielectric_constant": 5.41, "static_dielectric_constant": 30.6, "mean_born_charges_e": {"Nb": 6.31, "O": -2.71, "Ta": 7.1, "Ti": 5.5}}, "run_times": ["r²SCAN+rVV10 relaxation, perturbation theory with a field and Allen–Feldman sums in our DFT code (97 atoms): 562 s on 16 vCPUs (AMD EPYC)."]}